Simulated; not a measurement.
{"formula": "Ca3Pd3TlPb2", "space_group": "Amm2", "property": "relaxed structure and formation energy", "method": {"name": "r²SCAN", "program": "our DFT code", "known_error": "On alloys and other crystals with few anions or none in our tests, it missed measured formation enthalpies by 0.05 eV per atom and volumes by 1.5% on average. Its competing phases and elements may have used any of our builds. Put on one zero, their energies agreed within 0.13 meV per atom in nine of ten, but about one magnetic run in fifty ended in another state."}, "notes": ["A learned potential took the relaxation's first steps, and DFT finished it. No distortion of lower symmetry was looked for, except any that an order of spins or orbitals brings, so the crystal may be unstable against one.", "The values with spin–orbit coupling rest on a further run, with no atom moved. All the others leave it out. In our tests on six compounds, our DFT code and VASP differed by 0.01 eV per atom on average in the coupling's effect on the formation energy.", "The hull is built from a list of measured and predicted phases of these elements, in the same method. Most of those were relaxed by a learned potential and then loosely by DFT, which in a few left the potential's cell as it was.", "In our tests the cohesive energies of 22 transition metals missed by 0.4 eV per atom on average, and a compound carries its elements' errors in proportion.", "Without spin–orbit coupling, which lowers free atoms of Tl, Pb, Bi and Po, the cohesive energy is too high.", "The states at the Fermi level are averaged over about 0.1 eV.", "A label such as Ca1 counts that element's sites, in the structure's order.", "Our list of phases has no other structure of this formula, so none was compared."], "values": {"formation_energy_eV_per_atom": -0.665, "energy_above_hull_meV_per_atom": 4, "cohesive_energy_eV_per_atom": 3.58, "band_gap_eV": 0.0, "states_at_fermi_level_per_eV_per_atom": 0.41, "unenhanced_sommerfeld_coefficient_mJ_per_K2_per_mol_of_atoms": 0.97, "density_g_per_cm3": 8.39, "volume_Å3_per_atom": 23.26, "magnetic_order": "none", "formation_energy_with_spin_orbit_eV_per_atom": -0.677, "band_gap_with_spin_orbit_eV": 0.0, "states_at_fermi_level_with_spin_orbit_per_eV_per_atom": 0.41, "dimensions_of_bonding": 3, "is_polar": true, "nearest_neighbours_Å": {"Pd–Pb": 2.85, "Pd–Tl": 2.9, "Ca–Pd": 3.09}, "neighbours": {"Ca1": "5 Pd (4 at 3.10 and 1 at 3.13 Å), 2 Tl at 3.24 Å and 4 Pb at 3.41 Å", "Ca2": "5 Pd (2 at 3.09, 2 at 3.10 and 1 at 3.14 Å), 4 Pb (2 at 3.28 and 2 at 3.40 Å) and 2 Tl at 3.39 Å", "Pd1": "4 Pb at 2.85 Å, 2 Tl at 2.90 Å and 3 Ca (1 at 3.13 and 2 at 3.14 Å)", "Pd2": "2 Pb at 2.90 Å, 1 Tl at 2.92 Å and 6 Ca (2 at 3.09 and 4 at 3.10 Å)", "Tl": "4 Pd (2 at 2.90 and 2 at 2.92 Å) and 6 Ca (2 at 3.24 and 4 at 3.39 Å)", "Pb": "4 Pd (2 at 2.85 and 2 at 2.90 Å) and 6 Ca (2 at 3.28, 2 at 3.40 and 2 at 3.41 Å)"}, "shortest_distances_of_other_pairs_Å": {"Pb–Pb": 3.58, "Tl–Pb": 3.6, "Ca–Ca": 3.96, "Pd–Pd": 3.96, "Tl–Tl": 3.96}, "lowest_mixture_of_other_formulas": [{"formula": "CaPdPb", "space_group": "Pnma", "share_of_atoms": 0.667, "formation_energy_eV_per_atom": -0.697, "structure_is_from": "the Materials Project"}, {"formula": "CaPdTl", "space_group": "P-62m", "share_of_atoms": 0.333, "formation_energy_eV_per_atom": -0.615, "structure_is_from": "OQMD"}], "energy_above_that_mixture_meV_per_atom": 4}, "structure": {"cell": {"a": 3.965, "b": 13.528, "c": 7.808}, "sites": [["Ca", "2a", 0, 0, 0], ["Ca", "4d", 0, 0.1998, 0.3939], ["Pd", "2a", 0, 0, 0.5986], ["Pd", "4e", 0.5, 0.1682, 0.0936], ["Tl", "2b", 0.5, 0, 0.3274], ["Pb", "4e", 0.5, 0.1322, 0.7277]], "relaxed_in": "r²SCAN", "before_relaxation": {"source": "a calculated one from the Open Quantum Materials Database", "space_group": "Amm2", "cell": {"a": 4.016, "b": 13.589, "c": 7.84}, "sites": [["Ca", "2a", 0, 0, 0], ["Ca", "4d", 0, 0.2002, 0.392], ["Pd", "2a", 0, 0, 0.5977], ["Pd", "4e", 0.5, 0.1682, 0.0925], ["Tl", "2b", 0.5, 0, 0.3284], ["Pb", "4e", 0.5, 0.1316, 0.7261]]}}, "notes_on_the_results": {"notes": ["The formation energy is relative to fcc Ca, fcc Pd (ferromagnetic in r²SCAN, unlike the real metal; the moments lower that metal by about 10 meV per Pd atom), hcp Tl and fcc Pb.", "No lower state came from starting with parallel or opposed spins."]}, "run_times": {"relaxation_and_ground_state": ["The learned potential PET-MAD, first guess at the structure, which DFT may not use (9 atoms): 9 s on 4 vCPUs (Intel Xeon).", "Our DFT code, r²SCAN single point, 8 runs (9 atoms): from 15 s (168 k-points, light settings) to 40 s (480 k-points) on 4 vCPUs (Intel Xeon), summing to 3.1 min.", "Our DFT code, r²SCAN single point, 5 runs (spin-polarised, light settings): from 11 s (9 atoms, 168 k-points) to 26 s (18 atoms, 75 k-points) on 16 vCPUs (Intel Xeon), summing to 99 s.", "Our DFT code, r²SCAN relaxation, 2 runs (9 atoms, 5 steps): 21 s (180 k-points) and 33 s (480 k-points) on 16 vCPUs (Intel Xeon).", "Our DFT code, r²SCAN single point with band energies (9 atoms, 210 k-points, bands at 197 k-points): 47 s on 16 vCPUs (Intel Xeon).", "Our DFT code, r²SCAN single point with density of states (9 atoms, 96 k-points, 768-point k-mesh for the density of states): 31 s on 16 vCPUs (Intel Xeon).", "Our DFT code, r²SCAN+SOC single point with density of states (9 atoms, 96 k-points, 768-point k-mesh for the density of states): 67 s on 16 vCPUs (Intel Xeon).", "Together these used 93 vCPU-minutes."]}}